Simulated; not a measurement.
{"series": "on several surfaces: Si₂Cl₆ binds at X–H and loses Cl as HCl", "what_changes": "the surface", "about": "These values are gathered from the members' own records, and the series may have further members that aren't given here. A pair of members is compared in the methods that have both. The methods disagree on it if two put it in opposite orders, each by more than any stated margin, and it's otherwise too close to tell if one is within that margin. Signs are counted likewise. A percentage is null where the mean size is within the margin. Agreement between methods doesn't show that they're right.", "quantities": [{"quantity": "the barrier from the lowest earlier minimum on the surface to the saddle, in eV", "methods_and_checks": [{"for": ["4H-SiC(0001), with one H on each top Si atom", "Si(110), with one H on each top Si atom", "Si(111), with one H on each top Si atom"], "about": "Plane-wave PAW DFT on slabs in VASP 6.6.1, with no zero-point terms. A learned potential proposed the structures, r²SCAN+rVV10 converged them, and any other method is a single point on those. This sort of step hasn't been checked against measurements. Where 17 of our saddles' energies from the gas were set against experiments, mostly for small molecules on silicon and metals, r²SCAN+rVV10 was off by 0.38 eV on average (70% of their mean size), and too low in 16. On the same structures the error was 0.30 eV (55%) in rev-vdW-DF2, 0.28 eV (51%) in RPBE. These checks, and any counts of repeated searches, are from calculations in our DFT code, another code. On our DFT code's structures for 81 cases, VASP's barriers and energies differed from that code's by a mean 0.016 eV in r²SCAN+rVV10 (1.4% of their mean size), by 0.009 eV or less in HSE06-D3(BJ) and RPBE (under 1%), and by 0.031 eV in rev-vdW-DF2 (3%). In the 38 quickest of 64 cases that were repeated whole, r²SCAN+rVV10's values differed by a median 0.013 eV (1%). But three of those searches ended with another path or site, and had values up to fourfold, or 1.5 eV, apart. RPBE has no dispersion term, so can put a state that dispersion binds, as it does a large adsorbed molecule, far too high. The methods' agreement is therefore also counted without it. A value “on a cluster” is a hybrid's on the slab, corrected to the named method on a cluster that is cut from it, and so isn't independent of that hybrid's."}, {"for": ["4H-SiC(0001), with one OH on each top Si atom", "Si(100)-(2×1), with one NH₂ and one H on each dimer, and every NH₂ on the same side of the row", "Si(100)-(2×1), with one OH and one H on each dimer, and every OH on the same side of the row", "dried amorphous SiO₂, with strained, exposed Si and 1.4 free OH per nm²", "α-cristobalite SiO₂(101) with 2.4 OSiMe₃ and 2.4 OH per nm²", "α-quartz SiO₂(10-10) with 7.6 vicinal silanols per nm²"], "about": "Plane-wave PAW DFT on slabs in VASP 6.6.1, with no zero-point terms. A learned potential proposed the structures, r²SCAN+rVV10 converged them, and any other method is a single point on those. This sort of step missed our check against measurements. Against 4 measured apparent activation energies, of silanes with silica's OH and of water with Al–CH₃, with zero-point terms added, r²SCAN+rVV10 was off by 0.27 eV on average (31% of their mean size), and too low in 2. On the same structures the error was 0.26 eV (30%) in HSE06-D3(BJ), 0.28 eV (33%) in rev-vdW-DF2, 0.48 eV (56%) in RPBE. Of 5 differences over 0.3 eV between those cases, r²SCAN+rVV10 had the right sign in 3, and was off by 0.45 eV (55%) on average. One reference was measured in supercritical CO₂, and one is our slope through two measured rates. No barrier of a metal precursor, or on a nitride, was checked. As a rough test of energies, one molecule's ligand exchanges in r²SCAN+rVV10 released this share of a whole cycle's measured heat, which includes the film's condensation: 72% for Al₂O₃. These checks, and any counts of repeated searches, are from calculations in our DFT code, another code. On our DFT code's structures for 81 cases, VASP's barriers and energies differed from that code's by a mean 0.016 eV in r²SCAN+rVV10 (1.4% of their mean size), by 0.009 eV or less in HSE06-D3(BJ) and RPBE (under 1%), and by 0.031 eV in rev-vdW-DF2 (3%). In the 38 quickest of 64 cases that were repeated whole, r²SCAN+rVV10's values differed by a median 0.013 eV (1%). But three of those searches ended with another path or site, and had values up to fourfold, or 1.5 eV, apart. RPBE has no dispersion term, so can put a state that dispersion binds, as it does a large adsorbed molecule, far too high. The methods' agreement is therefore also counted without it. A value “on a cluster” is a hybrid's on the slab, corrected to the named method on a cluster that is cut from it, and so isn't independent of that hybrid's."}, {"for": ["AlN(10-10), with one NH₂ on each top Al and one H on each top N", "GaN(10-10), with one NH₂ on each top Ga and one H on each top N", "aminated monoclinic HfO₂(001), with 3.8 bridging NH₂ and 3.8 bridging OH per nm²", "amorphous HfO₂ with 6.7 OH per nm²", "amorphous Si₃N₄ with 4.3 NH₂ and 4.3 NH per nm²", "chlorinated α-Al₂O₃(0001), with 5.1 terminal Cl and 5.1 bridging OH per nm²", "hydroxylated MgO(111), with 13.1 bridging OH per nm²", "hydroxylated monoclinic HfO₂(-111), with 2.3 terminal OH, 2.3 bridging OH and 2.3 H₂O per nm²", "hydroxylated monoclinic ZrO₂(-111), with 2.3 terminal OH, 2.3 bridging OH and 2.3 H₂O per nm²", "hydroxylated monoclinic ZrO₂(-111), with 4.5 bridging OH per nm²", "hydroxylated monoclinic ZrO₂(001), with 7.5 bridging OH per nm²", "hydroxylated wurtzite ZnO(0001), with 5.6 bridging OH per nm²", "hydroxylated α-Al₂O₃(0001), with 5.1 terminal OH and 5.1 bridging OH per nm²", "β-Si₃N₄(0001) with 6.0 OH and 6.0 NH per nm²"], "about": "Plane-wave PAW DFT on slabs in VASP 6.6.1, with no zero-point terms. A learned potential proposed the structures, r²SCAN+rVV10 converged them, and any other method is a single point on those. This sort of step missed our check against measurements. Against 4 measured apparent activation energies, of silanes with silica's OH and of water with Al–CH₃, with zero-point terms added, r²SCAN+rVV10 was off by 0.27 eV on average (31% of their mean size), and too low in 2. On the same structures the error was 0.26 eV (30%) in HSE06-D3(BJ), 0.28 eV (33%) in rev-vdW-DF2, 0.48 eV (56%) in RPBE. Of 5 differences over 0.3 eV between those cases, r²SCAN+rVV10 had the right sign in 3, and was off by 0.45 eV (55%) on average. One reference was measured in supercritical CO₂, and one is our slope through two measured rates. No barrier of a metal precursor, or on a nitride, was checked. As a rough test of energies, one molecule's ligand exchanges in r²SCAN+rVV10 released this share of a whole cycle's measured heat, which includes the film's condensation: 72% for Al₂O₃. These checks, and any counts of repeated searches, are from calculations in our DFT code, another code. On our DFT code's structures for 81 cases, VASP's barriers and energies differed from that code's by a mean 0.016 eV in r²SCAN+rVV10 (1.4% of their mean size), by 0.009 eV or less in HSE06-D3(BJ) and RPBE (under 1%), and by 0.031 eV in rev-vdW-DF2 (3%). In the 38 quickest of 64 cases that were repeated whole, r²SCAN+rVV10's values differed by a median 0.013 eV (1%). But three of those searches ended with another path or site, and had values up to fourfold, or 1.5 eV, apart. RPBE has no dispersion term, so can put a state that dispersion binds, as it does a large adsorbed molecule, far too high. The methods' agreement is therefore also counted without it."}], "members": [{"member": "4H-SiC(0001), with one H on each top Si atom", "r²SCAN+rVV10": 3.56, "HSE06-D3(BJ)": 3.47, "rev-vdW-DF2": 3.25, "RPBE": 4.1, "ωB97M-V on a cluster": 3.82}, {"member": "4H-SiC(0001), with one OH on each top Si atom", "r²SCAN+rVV10": 1.76, "HSE06-D3(BJ)": 1.75, "rev-vdW-DF2": 1.62, "RPBE": 2.53, "ωB97M-V on a cluster": 1.74}, {"member": "AlN(10-10), with one NH₂ on each top Al and one H on each top N", "note": "Its own record lists a doubt. Its saddle is very loose, or another motion's.", "r²SCAN+rVV10": 0.39, "HSE06-D3(BJ)": 0.4, "rev-vdW-DF2": 0.39, "RPBE": 0.34}, {"member": "GaN(10-10), with one NH₂ on each top Ga and one H on each top N", "note": "Its own record lists a doubt. In its adsorbed state a bond of the gas is already over 20% longer.", "r²SCAN+rVV10": 0.51, "HSE06-D3(BJ)": 0.57, "rev-vdW-DF2": 0.51, "RPBE": 0.75}, {"member": "Si(100)-(2×1), with one NH₂ and one H on each dimer, and every NH₂ on the same side of the row", "r²SCAN+rVV10": 0.24, "HSE06-D3(BJ)": 0.26, "rev-vdW-DF2": 0.2, "RPBE": 0.82, "ωB97M-V on a cluster": 0.35}, {"member": "Si(100)-(2×1), with one OH and one H on each dimer, and every OH on the same side of the row", "note": "Its value was withheld."}, {"member": "Si(110), with one H on each top Si atom", "r²SCAN+rVV10": 2.55, "HSE06-D3(BJ)": 2.49, "rev-vdW-DF2": 2.32, "RPBE": 3.01, "ωB97M-V on a cluster": 2.83}, {"member": "Si(111), with one H on each top Si atom", "r²SCAN+rVV10": 2.44, "HSE06-D3(BJ)": 2.38, "rev-vdW-DF2": 2.2, "RPBE": 3.05, "ωB97M-V on a cluster": 2.69}, {"member": "aminated monoclinic HfO₂(001), with 3.8 bridging NH₂ and 3.8 bridging OH per nm²", "note": "No path was found."}, {"member": "amorphous HfO₂ with 6.7 OH per nm²", "note": "Only a part of the step has a saddle."}, {"member": "amorphous Si₃N₄ with 4.3 NH₂ and 4.3 NH per nm²", "note": "Its value was withheld."}, {"member": "chlorinated α-Al₂O₃(0001), with 5.1 terminal Cl and 5.1 bridging OH per nm²", "r²SCAN+rVV10": 3.01, "HSE06-D3(BJ)": 2.94, "rev-vdW-DF2": 2.78, "RPBE": 4.15}, {"member": "dried amorphous SiO₂, with strained, exposed Si and 1.4 free OH per nm²", "note": "Its own record lists a doubt. It lies at whichever site of one amorphous patch its own search chose, so a difference from another member can be that of their sites.", "r²SCAN+rVV10": 0.88, "CCSD(T) on a cluster": 1.06, "HSE06-D3(BJ)": 0.98, "rev-vdW-DF2": 0.89, "RPBE": 0.96, "ωB97M-V on a cluster": 0.97}, {"member": "hydroxylated MgO(111), with 13.1 bridging OH per nm²", "r²SCAN+rVV10": 0.48, "HSE06-D3(BJ)": 0.43, "rev-vdW-DF2": 0.43, "RPBE": 0.91}, {"member": "hydroxylated monoclinic HfO₂(-111), with 2.3 terminal OH, 2.3 bridging OH and 2.3 H₂O per nm²", "note": "Only a part of the step has a saddle."}, {"member": "hydroxylated monoclinic ZrO₂(-111), with 2.3 terminal OH, 2.3 bridging OH and 2.3 H₂O per nm²", "note": "Only a later part of the step has a saddle."}, {"member": "hydroxylated monoclinic ZrO₂(-111), with 4.5 bridging OH per nm²", "note": "Only a part of the step has a saddle."}, {"member": "hydroxylated monoclinic ZrO₂(001), with 7.5 bridging OH per nm²", "note": "Only a part of the step has a saddle."}, {"member": "hydroxylated wurtzite ZnO(0001), with 5.6 bridging OH per nm²", "note": "No path was found."}, {"member": "hydroxylated α-Al₂O₃(0001), with 5.1 terminal OH and 5.1 bridging OH per nm²", "note": "Its own record lists a doubt.", "r²SCAN+rVV10": 0.18, "HSE06-D3(BJ)": 0.16, "rev-vdW-DF2": 0.15, "RPBE": 0.28}, {"member": "α-cristobalite SiO₂(101) with 2.4 OSiMe₃ and 2.4 OH per nm²", "r²SCAN+rVV10": 0.67, "CCSD(T) on a cluster": 0.79, "HSE06-D3(BJ)": 0.7, "rev-vdW-DF2": 0.6, "RPBE": 1.2, "ωB97M-V on a cluster": 0.71}, {"member": "α-quartz SiO₂(10-10) with 7.6 vicinal silanols per nm²", "r²SCAN+rVV10": 0.67, "HSE06-D3(BJ)": 0.69, "rev-vdW-DF2": 0.68, "RPBE": 1.34, "ωB97M-V on a cluster": 0.7}, {"member": "β-Si₃N₄(0001) with 6.0 OH and 6.0 NH per nm²", "note": "No path was found."}], "agreement": {"margin": 0.03, "all methods but RPBE and ωB97M-V on a cluster and CCSD(T) on a cluster": {"on_each_member's_sign": {"agree": 13, "disagree": 0}, "on_each_pair's_order": {"agree": 75, "disagree": 0, "too_close_to_tell": 3}}, "all methods": {"on_each_member's_sign": {"agree": 13, "disagree": 0}, "on_each_pair's_order": {"agree": 69, "disagree": 7, "too_close_to_tell": 2}}, "HSE06-D3(BJ) against r²SCAN+rVV10": {"on_each_member's_sign": {"agree": 13, "disagree": 0}, "on_each_pair's_order": {"agree": 75, "disagree": 0, "too_close_to_tell": 3}, "mean_difference": -0.00923, "mean_absolute_difference_as_percent_of_the_mean_size": 3.5, "mean_absolute_difference_in_changes_between_members_as_percent_of_their_mean_size": 5.0}, "rev-vdW-DF2 against r²SCAN+rVV10": {"on_each_member's_sign": {"agree": 13, "disagree": 0}, "on_each_pair's_order": {"agree": 76, "disagree": 0, "too_close_to_tell": 2}, "mean_difference": -0.102, "mean_absolute_difference_as_percent_of_the_mean_size": 7.8, "mean_absolute_difference_in_changes_between_members_as_percent_of_their_mean_size": 9.8}, "RPBE against r²SCAN+rVV10": {"on_each_member's_sign": {"agree": 13, "disagree": 0}, "on_each_pair's_order": {"agree": 70, "disagree": 6, "too_close_to_tell": 2}, "mean_difference": 0.469, "mean_absolute_difference_as_percent_of_the_mean_size": 35.8, "mean_absolute_difference_in_changes_between_members_as_percent_of_their_mean_size": 28.0}, "ωB97M-V on a cluster against r²SCAN+rVV10": {"on_each_member's_sign": {"agree": 8, "disagree": 0}, "on_each_pair's_order": {"agree": 27, "disagree": 0, "too_close_to_tell": 1}, "mean_difference": 0.13, "mean_absolute_difference_as_percent_of_the_mean_size": 8.5, "mean_absolute_difference_in_changes_between_members_as_percent_of_their_mean_size": 10.0}, "CCSD(T) on a cluster against r²SCAN+rVV10": {"on_each_member's_sign": {"agree": 2, "disagree": 0}, "on_each_pair's_order": {"agree": 1, "disagree": 0}, "mean_difference": 0.15, "mean_absolute_difference_as_percent_of_the_mean_size": 19.4, "mean_absolute_difference_in_changes_between_members_as_percent_of_their_mean_size": 28.6}}}, {"quantity": "the largest rise on the whole way from the reactants to the products, any desorption included, in eV", "methods_and_checks": [{"for": ["4H-SiC(0001), with one H on each top Si atom", "Si(110), with one H on each top Si atom", "Si(111), with one H on each top Si atom"], "about": "Plane-wave PAW DFT on slabs in VASP 6.6.1, with no zero-point terms. A learned potential proposed the structures, r²SCAN+rVV10 converged them, and any other method is a single point on those. This sort of step hasn't been checked against measurements. Where 17 of our saddles' energies from the gas were set against experiments, mostly for small molecules on silicon and metals, r²SCAN+rVV10 was off by 0.38 eV on average (70% of their mean size), and too low in 16. On the same structures the error was 0.30 eV (55%) in rev-vdW-DF2, 0.28 eV (51%) in RPBE. These checks, and any counts of repeated searches, are from calculations in our DFT code, another code. On our DFT code's structures for 81 cases, VASP's barriers and energies differed from that code's by a mean 0.016 eV in r²SCAN+rVV10 (1.4% of their mean size), by 0.009 eV or less in HSE06-D3(BJ) and RPBE (under 1%), and by 0.031 eV in rev-vdW-DF2 (3%). In the 38 quickest of 64 cases that were repeated whole, r²SCAN+rVV10's values differed by a median 0.013 eV (1%). But three of those searches ended with another path or site, and had values up to fourfold, or 1.5 eV, apart. RPBE has no dispersion term, so can put a state that dispersion binds, as it does a large adsorbed molecule, far too high. The methods' agreement is therefore also counted without it. A value “on a cluster” is a hybrid's on the slab, corrected to the named method on a cluster that is cut from it, and so isn't independent of that hybrid's."}, {"for": ["4H-SiC(0001), with one OH on each top Si atom", "Si(100)-(2×1), with one NH₂ and one H on each dimer, and every NH₂ on the same side of the row", "Si(100)-(2×1), with one OH and one H on each dimer, and every OH on the same side of the row", "dried amorphous SiO₂, with strained, exposed Si and 1.4 free OH per nm²", "α-cristobalite SiO₂(101) with 2.4 OSiMe₃ and 2.4 OH per nm²", "α-quartz SiO₂(10-10) with 7.6 vicinal silanols per nm²"], "about": "Plane-wave PAW DFT on slabs in VASP 6.6.1, with no zero-point terms. A learned potential proposed the structures, r²SCAN+rVV10 converged them, and any other method is a single point on those. This sort of step missed our check against measurements. Against 4 measured apparent activation energies, of silanes with silica's OH and of water with Al–CH₃, with zero-point terms added, r²SCAN+rVV10 was off by 0.27 eV on average (31% of their mean size), and too low in 2. On the same structures the error was 0.26 eV (30%) in HSE06-D3(BJ), 0.28 eV (33%) in rev-vdW-DF2, 0.48 eV (56%) in RPBE. Of 5 differences over 0.3 eV between those cases, r²SCAN+rVV10 had the right sign in 3, and was off by 0.45 eV (55%) on average. One reference was measured in supercritical CO₂, and one is our slope through two measured rates. No barrier of a metal precursor, or on a nitride, was checked. As a rough test of energies, one molecule's ligand exchanges in r²SCAN+rVV10 released this share of a whole cycle's measured heat, which includes the film's condensation: 72% for Al₂O₃. These checks, and any counts of repeated searches, are from calculations in our DFT code, another code. On our DFT code's structures for 81 cases, VASP's barriers and energies differed from that code's by a mean 0.016 eV in r²SCAN+rVV10 (1.4% of their mean size), by 0.009 eV or less in HSE06-D3(BJ) and RPBE (under 1%), and by 0.031 eV in rev-vdW-DF2 (3%). In the 38 quickest of 64 cases that were repeated whole, r²SCAN+rVV10's values differed by a median 0.013 eV (1%). But three of those searches ended with another path or site, and had values up to fourfold, or 1.5 eV, apart. RPBE has no dispersion term, so can put a state that dispersion binds, as it does a large adsorbed molecule, far too high. The methods' agreement is therefore also counted without it. A value “on a cluster” is a hybrid's on the slab, corrected to the named method on a cluster that is cut from it, and so isn't independent of that hybrid's."}, {"for": ["AlN(10-10), with one NH₂ on each top Al and one H on each top N", "GaN(10-10), with one NH₂ on each top Ga and one H on each top N", "aminated monoclinic HfO₂(001), with 3.8 bridging NH₂ and 3.8 bridging OH per nm²", "amorphous HfO₂ with 6.7 OH per nm²", "amorphous Si₃N₄ with 4.3 NH₂ and 4.3 NH per nm²", "chlorinated α-Al₂O₃(0001), with 5.1 terminal Cl and 5.1 bridging OH per nm²", "hydroxylated MgO(111), with 13.1 bridging OH per nm²", "hydroxylated monoclinic HfO₂(-111), with 2.3 terminal OH, 2.3 bridging OH and 2.3 H₂O per nm²", "hydroxylated monoclinic ZrO₂(-111), with 2.3 terminal OH, 2.3 bridging OH and 2.3 H₂O per nm²", "hydroxylated monoclinic ZrO₂(-111), with 4.5 bridging OH per nm²", "hydroxylated monoclinic ZrO₂(001), with 7.5 bridging OH per nm²", "hydroxylated wurtzite ZnO(0001), with 5.6 bridging OH per nm²", "hydroxylated α-Al₂O₃(0001), with 5.1 terminal OH and 5.1 bridging OH per nm²", "β-Si₃N₄(0001) with 6.0 OH and 6.0 NH per nm²"], "about": "Plane-wave PAW DFT on slabs in VASP 6.6.1, with no zero-point terms. A learned potential proposed the structures, r²SCAN+rVV10 converged them, and any other method is a single point on those. This sort of step missed our check against measurements. Against 4 measured apparent activation energies, of silanes with silica's OH and of water with Al–CH₃, with zero-point terms added, r²SCAN+rVV10 was off by 0.27 eV on average (31% of their mean size), and too low in 2. On the same structures the error was 0.26 eV (30%) in HSE06-D3(BJ), 0.28 eV (33%) in rev-vdW-DF2, 0.48 eV (56%) in RPBE. Of 5 differences over 0.3 eV between those cases, r²SCAN+rVV10 had the right sign in 3, and was off by 0.45 eV (55%) on average. One reference was measured in supercritical CO₂, and one is our slope through two measured rates. No barrier of a metal precursor, or on a nitride, was checked. As a rough test of energies, one molecule's ligand exchanges in r²SCAN+rVV10 released this share of a whole cycle's measured heat, which includes the film's condensation: 72% for Al₂O₃. These checks, and any counts of repeated searches, are from calculations in our DFT code, another code. On our DFT code's structures for 81 cases, VASP's barriers and energies differed from that code's by a mean 0.016 eV in r²SCAN+rVV10 (1.4% of their mean size), by 0.009 eV or less in HSE06-D3(BJ) and RPBE (under 1%), and by 0.031 eV in rev-vdW-DF2 (3%). In the 38 quickest of 64 cases that were repeated whole, r²SCAN+rVV10's values differed by a median 0.013 eV (1%). But three of those searches ended with another path or site, and had values up to fourfold, or 1.5 eV, apart. RPBE has no dispersion term, so can put a state that dispersion binds, as it does a large adsorbed molecule, far too high. The methods' agreement is therefore also counted without it."}], "members": [{"member": "4H-SiC(0001), with one H on each top Si atom", "r²SCAN+rVV10": 3.56, "HSE06-D3(BJ)": 3.47, "rev-vdW-DF2": 3.25, "RPBE": 4.34, "ωB97M-V on a cluster": 3.82}, {"member": "4H-SiC(0001), with one OH on each top Si atom", "r²SCAN+rVV10": 1.76, "HSE06-D3(BJ)": 1.75, "rev-vdW-DF2": 1.62, "RPBE": 2.88, "ωB97M-V on a cluster": 1.74}, {"member": "AlN(10-10), with one NH₂ on each top Al and one H on each top N", "note": "Its own record lists a doubt.", "r²SCAN+rVV10": 1.57, "HSE06-D3(BJ)": 1.61, "rev-vdW-DF2": 1.46, "RPBE": 0.95}, {"member": "GaN(10-10), with one NH₂ on each top Ga and one H on each top N", "note": "Its own record lists a doubt. In its adsorbed state a bond of the gas is already over 20% longer.", "r²SCAN+rVV10": 1.55, "HSE06-D3(BJ)": 1.57, "rev-vdW-DF2": 1.41, "RPBE": 1.04}, {"member": "Si(100)-(2×1), with one NH₂ and one H on each dimer, and every NH₂ on the same side of the row", "r²SCAN+rVV10": 0.8, "HSE06-D3(BJ)": 0.81, "rev-vdW-DF2": 0.83, "RPBE": 1.36, "ωB97M-V on a cluster": 0.84}, {"member": "Si(100)-(2×1), with one OH and one H on each dimer, and every OH on the same side of the row", "note": "Its value was withheld."}, {"member": "Si(110), with one H on each top Si atom", "r²SCAN+rVV10": 2.55, "HSE06-D3(BJ)": 2.49, "rev-vdW-DF2": 2.32, "RPBE": 3.35, "ωB97M-V on a cluster": 2.83}, {"member": "Si(111), with one H on each top Si atom", "r²SCAN+rVV10": 2.44, "HSE06-D3(BJ)": 2.38, "rev-vdW-DF2": 2.2, "RPBE": 3.22, "ωB97M-V on a cluster": 2.69}, {"member": "aminated monoclinic HfO₂(001), with 3.8 bridging NH₂ and 3.8 bridging OH per nm²", "note": "No path was found."}, {"member": "amorphous HfO₂ with 6.7 OH per nm²", "note": "Its own record lists a doubt. It lies at whichever site of one amorphous patch its own search chose, so a difference from another member can be that of their sites.", "r²SCAN+rVV10": 0.83, "HSE06-D3(BJ)": 0.77, "rev-vdW-DF2": 0.72, "RPBE": 0.44}, {"member": "amorphous Si₃N₄ with 4.3 NH₂ and 4.3 NH per nm²", "note": "Its own record lists a doubt. In its adsorbed state a bond of the gas is already over 20% longer. It lies at whichever site of one amorphous patch its own search chose, so a difference from another member can be that of their sites.", "r²SCAN+rVV10": 1.04, "HSE06-D3(BJ)": 1.03, "rev-vdW-DF2": 1.02, "RPBE": 1.32}, {"member": "chlorinated α-Al₂O₃(0001), with 5.1 terminal Cl and 5.1 bridging OH per nm²", "r²SCAN+rVV10": 3.01, "HSE06-D3(BJ)": 2.94, "rev-vdW-DF2": 2.78, "RPBE": 4.45}, {"member": "dried amorphous SiO₂, with strained, exposed Si and 1.4 free OH per nm²", "note": "Its own record lists a doubt. It lies at whichever site of one amorphous patch its own search chose, so a difference from another member can be that of their sites.", "r²SCAN+rVV10": 0.88, "CCSD(T) on a cluster": 1.06, "HSE06-D3(BJ)": 0.98, "rev-vdW-DF2": 0.89, "RPBE": 1.58, "ωB97M-V on a cluster": 0.97}, {"member": "hydroxylated MgO(111), with 13.1 bridging OH per nm²", "r²SCAN+rVV10": 0.63, "HSE06-D3(BJ)": 0.68, "rev-vdW-DF2": 0.58, "RPBE": 1.16}, {"member": "hydroxylated monoclinic HfO₂(-111), with 2.3 terminal OH, 2.3 bridging OH and 2.3 H₂O per nm²", "note": "Its own record lists a doubt. Its barrier is out of a deeper well, in which a ligand has passed to the surface.", "r²SCAN+rVV10": 0.85, "HSE06-D3(BJ)": 0.85, "rev-vdW-DF2": 0.71, "RPBE": 0.84}, {"member": "hydroxylated monoclinic ZrO₂(-111), with 2.3 terminal OH, 2.3 bridging OH and 2.3 H₂O per nm²", "note": "Only a later part of the step has a saddle."}, {"member": "hydroxylated monoclinic ZrO₂(-111), with 4.5 bridging OH per nm²", "note": "Its own record lists a doubt. In its adsorbed state a bond of the gas is already over 20% longer.", "r²SCAN+rVV10": 1.57, "HSE06-D3(BJ)": 1.6, "rev-vdW-DF2": 1.43, "RPBE": 0.95}, {"member": "hydroxylated monoclinic ZrO₂(001), with 7.5 bridging OH per nm²", "note": "Its own record lists a doubt. One of its bonds parts where no saddle was located, so its value may be too low.", "r²SCAN+rVV10": 1.55, "HSE06-D3(BJ)": 1.58, "rev-vdW-DF2": 1.37, "RPBE": 1.19}, {"member": "hydroxylated wurtzite ZnO(0001), with 5.6 bridging OH per nm²", "note": "No path was found."}, {"member": "hydroxylated α-Al₂O₃(0001), with 5.1 terminal OH and 5.1 bridging OH per nm²", "note": "Its own record lists a doubt.", "r²SCAN+rVV10": 0.3, "HSE06-D3(BJ)": 0.26, "rev-vdW-DF2": 0.23, "RPBE": 1.1}, {"member": "α-cristobalite SiO₂(101) with 2.4 OSiMe₃ and 2.4 OH per nm²", "r²SCAN+rVV10": 0.67, "CCSD(T) on a cluster": 0.79, "HSE06-D3(BJ)": 0.7, "rev-vdW-DF2": 0.6, "RPBE": 2.76, "ωB97M-V on a cluster": 0.71}, {"member": "α-quartz SiO₂(10-10) with 7.6 vicinal silanols per nm²", "r²SCAN+rVV10": 0.67, "HSE06-D3(BJ)": 0.69, "rev-vdW-DF2": 0.68, "RPBE": 1.87, "ωB97M-V on a cluster": 0.7}, {"member": "β-Si₃N₄(0001) with 6.0 OH and 6.0 NH per nm²", "note": "No path was found."}], "agreement": {"margin": 0.03, "all methods but RPBE and ωB97M-V on a cluster and CCSD(T) on a cluster": {"on_each_member's_sign": {"agree": 18, "disagree": 0}, "on_each_pair's_order": {"agree": 139, "disagree": 1, "too_close_to_tell": 13}}, "all methods": {"on_each_member's_sign": {"agree": 18, "disagree": 0}, "on_each_pair's_order": {"agree": 96, "disagree": 49, "too_close_to_tell": 8}}, "HSE06-D3(BJ) against r²SCAN+rVV10": {"on_each_member's_sign": {"agree": 18, "disagree": 0}, "on_each_pair's_order": {"agree": 141, "disagree": 0, "too_close_to_tell": 12}, "mean_difference": -0.00389, "mean_absolute_difference_as_percent_of_the_mean_size": 2.8, "mean_absolute_difference_in_changes_between_members_as_percent_of_their_mean_size": 5.7}, "rev-vdW-DF2 against r²SCAN+rVV10": {"on_each_member's_sign": {"agree": 18, "disagree": 0}, "on_each_pair's_order": {"agree": 140, "disagree": 1, "too_close_to_tell": 12}, "mean_difference": -0.118, "mean_absolute_difference_as_percent_of_the_mean_size": 8.5, "mean_absolute_difference_in_changes_between_members_as_percent_of_their_mean_size": 11.0}, "RPBE against r²SCAN+rVV10": {"on_each_member's_sign": {"agree": 18, "disagree": 0}, "on_each_pair's_order": {"agree": 98, "disagree": 44, "too_close_to_tell": 11}, "mean_difference": 0.476, "mean_absolute_difference_as_percent_of_the_mean_size": 51.8, "mean_absolute_difference_in_changes_between_members_as_percent_of_their_mean_size": 87.3}, "ωB97M-V on a cluster against r²SCAN+rVV10": {"on_each_member's_sign": {"agree": 8, "disagree": 0}, "on_each_pair's_order": {"agree": 27, "disagree": 0, "too_close_to_tell": 1}, "mean_difference": 0.121, "mean_absolute_difference_as_percent_of_the_mean_size": 7.6, "mean_absolute_difference_in_changes_between_members_as_percent_of_their_mean_size": 11.1}, "CCSD(T) on a cluster against r²SCAN+rVV10": {"on_each_member's_sign": {"agree": 2, "disagree": 0}, "on_each_pair's_order": {"agree": 1, "disagree": 0}, "mean_difference": 0.15, "mean_absolute_difference_as_percent_of_the_mean_size": 19.4, "mean_absolute_difference_in_changes_between_members_as_percent_of_their_mean_size": 28.6}}}, {"quantity": "the saddle's energy from the gas, in eV", "methods_and_checks": [{"for": ["4H-SiC(0001), with one H on each top Si atom", "Si(110), with one H on each top Si atom", "Si(111), with one H on each top Si atom"], "about": "Plane-wave PAW DFT on slabs in VASP 6.6.1, with no zero-point terms. A learned potential proposed the structures, r²SCAN+rVV10 converged them, and any other method is a single point on those. This sort of step hasn't been checked against measurements. Where 17 of our saddles' energies from the gas were set against experiments, mostly for small molecules on silicon and metals, r²SCAN+rVV10 was off by 0.38 eV on average (70% of their mean size), and too low in 16. On the same structures the error was 0.30 eV (55%) in rev-vdW-DF2, 0.28 eV (51%) in RPBE. These checks, and any counts of repeated searches, are from calculations in our DFT code, another code. On our DFT code's structures for 81 cases, VASP's barriers and energies differed from that code's by a mean 0.016 eV in r²SCAN+rVV10 (1.4% of their mean size), by 0.009 eV or less in HSE06-D3(BJ) and RPBE (under 1%), and by 0.031 eV in rev-vdW-DF2 (3%). In the 38 quickest of 64 cases that were repeated whole, r²SCAN+rVV10's values differed by a median 0.013 eV (1%). But three of those searches ended with another path or site, and had values up to fourfold, or 1.5 eV, apart. RPBE has no dispersion term, so can put a state that dispersion binds, as it does a large adsorbed molecule, far too high. The methods' agreement is therefore also counted without it. A value “on a cluster” is a hybrid's on the slab, corrected to the named method on a cluster that is cut from it, and so isn't independent of that hybrid's."}, {"for": ["4H-SiC(0001), with one OH on each top Si atom", "Si(100)-(2×1), with one NH₂ and one H on each dimer, and every NH₂ on the same side of the row", "Si(100)-(2×1), with one OH and one H on each dimer, and every OH on the same side of the row", "dried amorphous SiO₂, with strained, exposed Si and 1.4 free OH per nm²", "α-cristobalite SiO₂(101) with 2.4 OSiMe₃ and 2.4 OH per nm²", "α-quartz SiO₂(10-10) with 7.6 vicinal silanols per nm²"], "about": "Plane-wave PAW DFT on slabs in VASP 6.6.1, with no zero-point terms. A learned potential proposed the structures, r²SCAN+rVV10 converged them, and any other method is a single point on those. This sort of step missed our check against measurements. Against 4 measured apparent activation energies, of silanes with silica's OH and of water with Al–CH₃, with zero-point terms added, r²SCAN+rVV10 was off by 0.27 eV on average (31% of their mean size), and too low in 2. On the same structures the error was 0.26 eV (30%) in HSE06-D3(BJ), 0.28 eV (33%) in rev-vdW-DF2, 0.48 eV (56%) in RPBE. Of 5 differences over 0.3 eV between those cases, r²SCAN+rVV10 had the right sign in 3, and was off by 0.45 eV (55%) on average. One reference was measured in supercritical CO₂, and one is our slope through two measured rates. No barrier of a metal precursor, or on a nitride, was checked. As a rough test of energies, one molecule's ligand exchanges in r²SCAN+rVV10 released this share of a whole cycle's measured heat, which includes the film's condensation: 72% for Al₂O₃. These checks, and any counts of repeated searches, are from calculations in our DFT code, another code. On our DFT code's structures for 81 cases, VASP's barriers and energies differed from that code's by a mean 0.016 eV in r²SCAN+rVV10 (1.4% of their mean size), by 0.009 eV or less in HSE06-D3(BJ) and RPBE (under 1%), and by 0.031 eV in rev-vdW-DF2 (3%). In the 38 quickest of 64 cases that were repeated whole, r²SCAN+rVV10's values differed by a median 0.013 eV (1%). But three of those searches ended with another path or site, and had values up to fourfold, or 1.5 eV, apart. RPBE has no dispersion term, so can put a state that dispersion binds, as it does a large adsorbed molecule, far too high. The methods' agreement is therefore also counted without it. A value “on a cluster” is a hybrid's on the slab, corrected to the named method on a cluster that is cut from it, and so isn't independent of that hybrid's."}, {"for": ["AlN(10-10), with one NH₂ on each top Al and one H on each top N", "GaN(10-10), with one NH₂ on each top Ga and one H on each top N", "aminated monoclinic HfO₂(001), with 3.8 bridging NH₂ and 3.8 bridging OH per nm²", "amorphous HfO₂ with 6.7 OH per nm²", "amorphous Si₃N₄ with 4.3 NH₂ and 4.3 NH per nm²", "chlorinated α-Al₂O₃(0001), with 5.1 terminal Cl and 5.1 bridging OH per nm²", "hydroxylated MgO(111), with 13.1 bridging OH per nm²", "hydroxylated monoclinic HfO₂(-111), with 2.3 terminal OH, 2.3 bridging OH and 2.3 H₂O per nm²", "hydroxylated monoclinic ZrO₂(-111), with 2.3 terminal OH, 2.3 bridging OH and 2.3 H₂O per nm²", "hydroxylated monoclinic ZrO₂(-111), with 4.5 bridging OH per nm²", "hydroxylated monoclinic ZrO₂(001), with 7.5 bridging OH per nm²", "hydroxylated wurtzite ZnO(0001), with 5.6 bridging OH per nm²", "hydroxylated α-Al₂O₃(0001), with 5.1 terminal OH and 5.1 bridging OH per nm²", "β-Si₃N₄(0001) with 6.0 OH and 6.0 NH per nm²"], "about": "Plane-wave PAW DFT on slabs in VASP 6.6.1, with no zero-point terms. A learned potential proposed the structures, r²SCAN+rVV10 converged them, and any other method is a single point on those. This sort of step missed our check against measurements. Against 4 measured apparent activation energies, of silanes with silica's OH and of water with Al–CH₃, with zero-point terms added, r²SCAN+rVV10 was off by 0.27 eV on average (31% of their mean size), and too low in 2. On the same structures the error was 0.26 eV (30%) in HSE06-D3(BJ), 0.28 eV (33%) in rev-vdW-DF2, 0.48 eV (56%) in RPBE. Of 5 differences over 0.3 eV between those cases, r²SCAN+rVV10 had the right sign in 3, and was off by 0.45 eV (55%) on average. One reference was measured in supercritical CO₂, and one is our slope through two measured rates. No barrier of a metal precursor, or on a nitride, was checked. As a rough test of energies, one molecule's ligand exchanges in r²SCAN+rVV10 released this share of a whole cycle's measured heat, which includes the film's condensation: 72% for Al₂O₃. These checks, and any counts of repeated searches, are from calculations in our DFT code, another code. On our DFT code's structures for 81 cases, VASP's barriers and energies differed from that code's by a mean 0.016 eV in r²SCAN+rVV10 (1.4% of their mean size), by 0.009 eV or less in HSE06-D3(BJ) and RPBE (under 1%), and by 0.031 eV in rev-vdW-DF2 (3%). In the 38 quickest of 64 cases that were repeated whole, r²SCAN+rVV10's values differed by a median 0.013 eV (1%). But three of those searches ended with another path or site, and had values up to fourfold, or 1.5 eV, apart. RPBE has no dispersion term, so can put a state that dispersion binds, as it does a large adsorbed molecule, far too high. The methods' agreement is therefore also counted without it."}], "members": [{"member": "4H-SiC(0001), with one H on each top Si atom", "r²SCAN+rVV10": 3.18, "HSE06-D3(BJ)": 2.87, "rev-vdW-DF2": 2.85, "RPBE": 4.34, "ωB97M-V on a cluster": 3.24}, {"member": "4H-SiC(0001), with one OH on each top Si atom", "r²SCAN+rVV10": 1.23, "HSE06-D3(BJ)": 1.13, "rev-vdW-DF2": 1.15, "RPBE": 2.88, "ωB97M-V on a cluster": 1.13}, {"member": "AlN(10-10), with one NH₂ on each top Al and one H on each top N", "note": "Its own record lists a doubt. Its saddle is very loose, or another motion's.", "r²SCAN+rVV10": -1.01, "HSE06-D3(BJ)": -1.3, "rev-vdW-DF2": -0.91, "RPBE": 0.95}, {"member": "GaN(10-10), with one NH₂ on each top Ga and one H on each top N", "note": "Its own record lists a doubt. In its adsorbed state a bond of the gas is already over 20% longer.", "r²SCAN+rVV10": -0.9, "HSE06-D3(BJ)": -1.08, "rev-vdW-DF2": -0.75, "RPBE": 1.04}, {"member": "Si(100)-(2×1), with one NH₂ and one H on each dimer, and every NH₂ on the same side of the row", "r²SCAN+rVV10": -0.33, "HSE06-D3(BJ)": -0.5, "rev-vdW-DF2": -0.37, "RPBE": 1.36, "ωB97M-V on a cluster": -0.5}, {"member": "Si(100)-(2×1), with one OH and one H on each dimer, and every OH on the same side of the row", "note": "Its value was withheld."}, {"member": "Si(110), with one H on each top Si atom", "r²SCAN+rVV10": 2.16, "HSE06-D3(BJ)": 1.94, "rev-vdW-DF2": 1.9, "RPBE": 3.35, "ωB97M-V on a cluster": 2.31}, {"member": "Si(111), with one H on each top Si atom", "r²SCAN+rVV10": 2.1, "HSE06-D3(BJ)": 1.88, "rev-vdW-DF2": 1.83, "RPBE": 3.22, "ωB97M-V on a cluster": 2.23}, {"member": "aminated monoclinic HfO₂(001), with 3.8 bridging NH₂ and 3.8 bridging OH per nm²", "note": "No path was found."}, {"member": "amorphous HfO₂ with 6.7 OH per nm²", "note": "Only a part of the step has a saddle."}, {"member": "amorphous Si₃N₄ with 4.3 NH₂ and 4.3 NH per nm²", "note": "Its own record lists a doubt. In its adsorbed state a bond of the gas is already over 20% longer. It lies at whichever site of one amorphous patch its own search chose, so a difference from another member can be that of their sites.", "r²SCAN+rVV10": -0.57, "HSE06-D3(BJ)": -0.81, "rev-vdW-DF2": -0.55, "RPBE": 1.32}, {"member": "chlorinated α-Al₂O₃(0001), with 5.1 terminal Cl and 5.1 bridging OH per nm²", "r²SCAN+rVV10": 2.7, "HSE06-D3(BJ)": 2.51, "rev-vdW-DF2": 2.5, "RPBE": 4.45}, {"member": "dried amorphous SiO₂, with strained, exposed Si and 1.4 free OH per nm²", "note": "Its own record lists a doubt. It lies at whichever site of one amorphous patch its own search chose, so a difference from another member can be that of their sites.", "r²SCAN+rVV10": 0.11, "CCSD(T) on a cluster": 0.13, "HSE06-D3(BJ)": 0.02, "rev-vdW-DF2": 0.15, "RPBE": 1.57, "ωB97M-V on a cluster": 0.03}, {"member": "hydroxylated MgO(111), with 13.1 bridging OH per nm²", "r²SCAN+rVV10": 0.08, "HSE06-D3(BJ)": -0.19, "rev-vdW-DF2": 0.09, "RPBE": 1.16}, {"member": "hydroxylated monoclinic HfO₂(-111), with 2.3 terminal OH, 2.3 bridging OH and 2.3 H₂O per nm²", "note": "Only a part of the step has a saddle."}, {"member": "hydroxylated monoclinic ZrO₂(-111), with 2.3 terminal OH, 2.3 bridging OH and 2.3 H₂O per nm²", "note": "Only a later part of the step has a saddle."}, {"member": "hydroxylated monoclinic ZrO₂(-111), with 4.5 bridging OH per nm²", "note": "Only a part of the step has a saddle."}, {"member": "hydroxylated monoclinic ZrO₂(001), with 7.5 bridging OH per nm²", "note": "Only a part of the step has a saddle."}, {"member": "hydroxylated wurtzite ZnO(0001), with 5.6 bridging OH per nm²", "note": "No path was found."}, {"member": "hydroxylated α-Al₂O₃(0001), with 5.1 terminal OH and 5.1 bridging OH per nm²", "note": "Its own record lists a doubt.", "r²SCAN+rVV10": -0.41, "HSE06-D3(BJ)": -0.52, "rev-vdW-DF2": -0.31, "RPBE": 1.1}, {"member": "α-cristobalite SiO₂(101) with 2.4 OSiMe₃ and 2.4 OH per nm²", "r²SCAN+rVV10": 0.33, "CCSD(T) on a cluster": 0.4, "HSE06-D3(BJ)": 0.28, "rev-vdW-DF2": 0.34, "RPBE": 2.76, "ωB97M-V on a cluster": 0.3}, {"member": "α-quartz SiO₂(10-10) with 7.6 vicinal silanols per nm²", "r²SCAN+rVV10": 0.07, "HSE06-D3(BJ)": 0.05, "rev-vdW-DF2": 0.19, "RPBE": 1.87, "ωB97M-V on a cluster": 0.05}, {"member": "β-Si₃N₄(0001) with 6.0 OH and 6.0 NH per nm²", "note": "No path was found."}], "agreement": {"margin": 0.03, "all methods but RPBE and ωB97M-V on a cluster and CCSD(T) on a cluster": {"on_each_member's_sign": {"agree": 12, "disagree": 1, "too_close_to_tell": 1}, "on_each_pair's_order": {"agree": 87, "disagree": 2, "too_close_to_tell": 2}}, "all methods": {"on_each_member's_sign": {"agree": 7, "disagree": 6, "too_close_to_tell": 1}, "on_each_pair's_order": {"agree": 83, "disagree": 6, "too_close_to_tell": 2}}, "HSE06-D3(BJ) against r²SCAN+rVV10": {"on_each_member's_sign": {"agree": 12, "disagree": 1, "too_close_to_tell": 1}, "on_each_pair's_order": {"agree": 87, "disagree": 0, "too_close_to_tell": 4}, "mean_difference": -0.176, "mean_absolute_difference_as_percent_of_the_mean_size": 16.2, "mean_absolute_difference_in_changes_between_members_as_percent_of_their_mean_size": 6.7}, "rev-vdW-DF2 against r²SCAN+rVV10": {"on_each_member's_sign": {"agree": 14, "disagree": 0}, "on_each_pair's_order": {"agree": 87, "disagree": 2, "too_close_to_tell": 2}, "mean_difference": -0.045, "mean_absolute_difference_as_percent_of_the_mean_size": 11.4, "mean_absolute_difference_in_changes_between_members_as_percent_of_their_mean_size": 11.5}, "RPBE against r²SCAN+rVV10": {"on_each_member's_sign": {"agree": 9, "disagree": 5}, "on_each_pair's_order": {"agree": 84, "disagree": 5, "too_close_to_tell": 2}, "mean_difference": 1.62, "mean_absolute_difference_as_percent_of_the_mean_size": 149.1, "mean_absolute_difference_in_changes_between_members_as_percent_of_their_mean_size": 28.4}, "ωB97M-V on a cluster against r²SCAN+rVV10": {"on_each_member's_sign": {"agree": 7, "disagree": 0, "too_close_to_tell": 1}, "on_each_pair's_order": {"agree": 27, "disagree": 0, "too_close_to_tell": 1}, "mean_difference": -0.0075, "mean_absolute_difference_as_percent_of_the_mean_size": 7.8, "mean_absolute_difference_in_changes_between_members_as_percent_of_their_mean_size": 9.1}, "CCSD(T) on a cluster against r²SCAN+rVV10": {"on_each_member's_sign": {"agree": 2, "disagree": 0}, "on_each_pair's_order": {"agree": 1, "disagree": 0}, "mean_difference": 0.045, "mean_absolute_difference_as_percent_of_the_mean_size": 20.5, "mean_absolute_difference_in_changes_between_members_as_percent_of_their_mean_size": 22.7}}}, {"quantity": "the adsorption energy, in eV", "methods_and_checks": [{"for": ["4H-SiC(0001), with one H on each top Si atom", "Si(110), with one H on each top Si atom", "Si(111), with one H on each top Si atom"], "about": "Plane-wave PAW DFT on slabs in VASP 6.6.1, with no zero-point terms. A learned potential proposed the structures, r²SCAN+rVV10 converged them, and any other method is a single point on those. This sort of step hasn't been checked against measurements. Where 17 of our saddles' energies from the gas were set against experiments, mostly for small molecules on silicon and metals, r²SCAN+rVV10 was off by 0.38 eV on average (70% of their mean size), and too low in 16. On the same structures the error was 0.30 eV (55%) in rev-vdW-DF2, 0.28 eV (51%) in RPBE. These checks, and any counts of repeated searches, are from calculations in our DFT code, another code. On our DFT code's structures for 81 cases, VASP's barriers and energies differed from that code's by a mean 0.016 eV in r²SCAN+rVV10 (1.4% of their mean size), by 0.009 eV or less in HSE06-D3(BJ) and RPBE (under 1%), and by 0.031 eV in rev-vdW-DF2 (3%). In the 38 quickest of 64 cases that were repeated whole, r²SCAN+rVV10's values differed by a median 0.013 eV (1%). But three of those searches ended with another path or site, and had values up to fourfold, or 1.5 eV, apart. RPBE has no dispersion term, so can put a state that dispersion binds, as it does a large adsorbed molecule, far too high. The methods' agreement is therefore also counted without it. A value “on a cluster” is a hybrid's on the slab, corrected to the named method on a cluster that is cut from it, and so isn't independent of that hybrid's."}, {"for": ["4H-SiC(0001), with one OH on each top Si atom", "Si(100)-(2×1), with one NH₂ and one H on each dimer, and every NH₂ on the same side of the row", "Si(100)-(2×1), with one OH and one H on each dimer, and every OH on the same side of the row", "dried amorphous SiO₂, with strained, exposed Si and 1.4 free OH per nm²", "α-cristobalite SiO₂(101) with 2.4 OSiMe₃ and 2.4 OH per nm²", "α-quartz SiO₂(10-10) with 7.6 vicinal silanols per nm²"], "about": "Plane-wave PAW DFT on slabs in VASP 6.6.1, with no zero-point terms. A learned potential proposed the structures, r²SCAN+rVV10 converged them, and any other method is a single point on those. This sort of step missed our check against measurements. Against 4 measured apparent activation energies, of silanes with silica's OH and of water with Al–CH₃, with zero-point terms added, r²SCAN+rVV10 was off by 0.27 eV on average (31% of their mean size), and too low in 2. On the same structures the error was 0.26 eV (30%) in HSE06-D3(BJ), 0.28 eV (33%) in rev-vdW-DF2, 0.48 eV (56%) in RPBE. Of 5 differences over 0.3 eV between those cases, r²SCAN+rVV10 had the right sign in 3, and was off by 0.45 eV (55%) on average. One reference was measured in supercritical CO₂, and one is our slope through two measured rates. No barrier of a metal precursor, or on a nitride, was checked. As a rough test of energies, one molecule's ligand exchanges in r²SCAN+rVV10 released this share of a whole cycle's measured heat, which includes the film's condensation: 72% for Al₂O₃. These checks, and any counts of repeated searches, are from calculations in our DFT code, another code. On our DFT code's structures for 81 cases, VASP's barriers and energies differed from that code's by a mean 0.016 eV in r²SCAN+rVV10 (1.4% of their mean size), by 0.009 eV or less in HSE06-D3(BJ) and RPBE (under 1%), and by 0.031 eV in rev-vdW-DF2 (3%). In the 38 quickest of 64 cases that were repeated whole, r²SCAN+rVV10's values differed by a median 0.013 eV (1%). But three of those searches ended with another path or site, and had values up to fourfold, or 1.5 eV, apart. RPBE has no dispersion term, so can put a state that dispersion binds, as it does a large adsorbed molecule, far too high. The methods' agreement is therefore also counted without it. A value “on a cluster” is a hybrid's on the slab, corrected to the named method on a cluster that is cut from it, and so isn't independent of that hybrid's."}, {"for": ["AlN(10-10), with one NH₂ on each top Al and one H on each top N", "GaN(10-10), with one NH₂ on each top Ga and one H on each top N", "amorphous HfO₂ with 6.7 OH per nm²", "amorphous Si₃N₄ with 4.3 NH₂ and 4.3 NH per nm²", "chlorinated α-Al₂O₃(0001), with 5.1 terminal Cl and 5.1 bridging OH per nm²", "hydroxylated MgO(111), with 13.1 bridging OH per nm²", "hydroxylated monoclinic HfO₂(-111), with 2.3 terminal OH, 2.3 bridging OH and 2.3 H₂O per nm²", "hydroxylated monoclinic ZrO₂(-111), with 2.3 terminal OH, 2.3 bridging OH and 2.3 H₂O per nm²", "hydroxylated monoclinic ZrO₂(-111), with 4.5 bridging OH per nm²", "hydroxylated monoclinic ZrO₂(001), with 7.5 bridging OH per nm²", "hydroxylated wurtzite ZnO(0001), with 5.6 bridging OH per nm²", "hydroxylated α-Al₂O₃(0001), with 5.1 terminal OH and 5.1 bridging OH per nm²", "β-Si₃N₄(0001) with 6.0 OH and 6.0 NH per nm²"], "about": "Plane-wave PAW DFT on slabs in VASP 6.6.1, with no zero-point terms. A learned potential proposed the structures, r²SCAN+rVV10 converged them, and any other method is a single point on those. This sort of step missed our check against measurements. Against 4 measured apparent activation energies, of silanes with silica's OH and of water with Al–CH₃, with zero-point terms added, r²SCAN+rVV10 was off by 0.27 eV on average (31% of their mean size), and too low in 2. On the same structures the error was 0.26 eV (30%) in HSE06-D3(BJ), 0.28 eV (33%) in rev-vdW-DF2, 0.48 eV (56%) in RPBE. Of 5 differences over 0.3 eV between those cases, r²SCAN+rVV10 had the right sign in 3, and was off by 0.45 eV (55%) on average. One reference was measured in supercritical CO₂, and one is our slope through two measured rates. No barrier of a metal precursor, or on a nitride, was checked. As a rough test of energies, one molecule's ligand exchanges in r²SCAN+rVV10 released this share of a whole cycle's measured heat, which includes the film's condensation: 72% for Al₂O₃. These checks, and any counts of repeated searches, are from calculations in our DFT code, another code. On our DFT code's structures for 81 cases, VASP's barriers and energies differed from that code's by a mean 0.016 eV in r²SCAN+rVV10 (1.4% of their mean size), by 0.009 eV or less in HSE06-D3(BJ) and RPBE (under 1%), and by 0.031 eV in rev-vdW-DF2 (3%). In the 38 quickest of 64 cases that were repeated whole, r²SCAN+rVV10's values differed by a median 0.013 eV (1%). But three of those searches ended with another path or site, and had values up to fourfold, or 1.5 eV, apart. RPBE has no dispersion term, so can put a state that dispersion binds, as it does a large adsorbed molecule, far too high. The methods' agreement is therefore also counted without it."}], "members": [{"member": "4H-SiC(0001), with one H on each top Si atom", "r²SCAN+rVV10": -0.38, "HSE06-D3(BJ)": -0.6, "rev-vdW-DF2": -0.4, "RPBE": 0.24, "ωB97M-V on a cluster": -0.58}, {"member": "4H-SiC(0001), with one OH on each top Si atom", "r²SCAN+rVV10": -0.53, "HSE06-D3(BJ)": -0.62, "rev-vdW-DF2": -0.47, "RPBE": 0.36, "ωB97M-V on a cluster": -0.61}, {"member": "AlN(10-10), with one NH₂ on each top Al and one H on each top N", "note": "Its own record lists a doubt.", "r²SCAN+rVV10": -1.4, "HSE06-D3(BJ)": -1.69, "rev-vdW-DF2": -1.3, "RPBE": 0.61}, {"member": "GaN(10-10), with one NH₂ on each top Ga and one H on each top N", "note": "Its own record lists a doubt. In its adsorbed state a bond of the surface's own has already changed. In its adsorbed state a bond of the gas is already over 20% longer.", "r²SCAN+rVV10": -1.41, "HSE06-D3(BJ)": -1.66, "rev-vdW-DF2": -1.27, "RPBE": 0.29}, {"member": "Si(100)-(2×1), with one NH₂ and one H on each dimer, and every NH₂ on the same side of the row", "r²SCAN+rVV10": -0.66, "HSE06-D3(BJ)": -0.86, "rev-vdW-DF2": -0.72, "RPBE": 1.05, "ωB97M-V on a cluster": -0.84}, {"member": "Si(100)-(2×1), with one OH and one H on each dimer, and every OH on the same side of the row", "note": "Its own record lists a doubt.", "CCSD(T) on a cluster": -0.72, "HSE06-D3(BJ)": -0.74, "rev-vdW-DF2": -0.63, "RPBE": 0.64, "ωB97M-V on a cluster": -0.78}, {"member": "Si(110), with one H on each top Si atom", "r²SCAN+rVV10": -0.4, "HSE06-D3(BJ)": -0.55, "rev-vdW-DF2": -0.43, "RPBE": 0.34, "ωB97M-V on a cluster": -0.52}, {"member": "Si(111), with one H on each top Si atom", "r²SCAN+rVV10": -0.34, "HSE06-D3(BJ)": -0.5, "rev-vdW-DF2": -0.37, "RPBE": 0.17, "ωB97M-V on a cluster": -0.46}, {"member": "amorphous HfO₂ with 6.7 OH per nm²", "note": "Its own record lists a doubt. It lies at whichever site of one amorphous patch its own search chose, so a difference from another member can be that of their sites.", "r²SCAN+rVV10": -1.75, "HSE06-D3(BJ)": -1.94, "rev-vdW-DF2": -1.49, "RPBE": 0.25}, {"member": "amorphous Si₃N₄ with 4.3 NH₂ and 4.3 NH per nm²", "note": "Its own record lists a doubt. In its adsorbed state a bond of the surface's own has already changed. In its adsorbed state a bond of the gas is already over 20% longer. It lies at whichever site of one amorphous patch its own search chose, so a difference from another member can be that of their sites.", "r²SCAN+rVV10": -1.4, "HSE06-D3(BJ)": -1.64, "rev-vdW-DF2": -1.37, "RPBE": 0.37}, {"member": "chlorinated α-Al₂O₃(0001), with 5.1 terminal Cl and 5.1 bridging OH per nm²", "r²SCAN+rVV10": -0.31, "HSE06-D3(BJ)": -0.44, "rev-vdW-DF2": -0.28, "RPBE": 0.3}, {"member": "dried amorphous SiO₂, with strained, exposed Si and 1.4 free OH per nm²", "note": "Its own record lists a doubt. It lies at whichever site of one amorphous patch its own search chose, so a difference from another member can be that of their sites.", "r²SCAN+rVV10": -0.77, "CCSD(T) on a cluster": -0.93, "HSE06-D3(BJ)": -0.96, "rev-vdW-DF2": -0.73, "RPBE": 0.6, "ωB97M-V on a cluster": -0.94}, {"member": "hydroxylated MgO(111), with 13.1 bridging OH per nm²", "note": "In its adsorbed state a bond of the surface's own has already changed. Its adsorbed state lies past the path's highest saddle, and isn't the one in which the gas first binds.", "r²SCAN+rVV10": -1.13, "HSE06-D3(BJ)": -1.58, "rev-vdW-DF2": -1.12, "RPBE": 0.36}, {"member": "hydroxylated monoclinic HfO₂(-111), with 2.3 terminal OH, 2.3 bridging OH and 2.3 H₂O per nm²", "note": "Its own record lists a doubt. In its adsorbed state a bond of the surface's own has already changed. Its barrier is out of a deeper well, in which a ligand has passed to the surface.", "r²SCAN+rVV10": -0.92, "HSE06-D3(BJ)": -1.11, "rev-vdW-DF2": -0.73, "RPBE": 0.76}, {"member": "hydroxylated monoclinic ZrO₂(-111), with 2.3 terminal OH, 2.3 bridging OH and 2.3 H₂O per nm²", "note": "Its own record lists a doubt. Its path starts with one bond already parted, for which no saddle was located. Its barrier is out of a deeper well, in which a ligand has passed to the surface.", "HSE06-D3(BJ)": -0.83, "rev-vdW-DF2": -0.56, "RPBE": 0.36}, {"member": "hydroxylated monoclinic ZrO₂(-111), with 4.5 bridging OH per nm²", "note": "Its own record lists a doubt. In its adsorbed state a bond of the surface's own has already changed. In its adsorbed state a bond of the gas is already over 20% longer.", "r²SCAN+rVV10": -2.51, "HSE06-D3(BJ)": -2.97, "rev-vdW-DF2": -2.19, "RPBE": -0.26}, {"member": "hydroxylated monoclinic ZrO₂(001), with 7.5 bridging OH per nm²", "note": "Its own record lists a doubt.", "r²SCAN+rVV10": -2.13, "HSE06-D3(BJ)": -2.43, "rev-vdW-DF2": -1.86, "RPBE": 0.29}, {"member": "hydroxylated wurtzite ZnO(0001), with 5.6 bridging OH per nm²", "note": "Its own record lists a doubt.", "r²SCAN+rVV10": -2.2, "HSE06-D3(BJ)": -2.41, "rev-vdW-DF2": -1.95, "RPBE": -0.49}, {"member": "hydroxylated α-Al₂O₃(0001), with 5.1 terminal OH and 5.1 bridging OH per nm²", "note": "Its own record lists a doubt.", "r²SCAN+rVV10": -0.59, "HSE06-D3(BJ)": -0.68, "rev-vdW-DF2": -0.46, "RPBE": 0.82}, {"member": "α-cristobalite SiO₂(101) with 2.4 OSiMe₃ and 2.4 OH per nm²", "r²SCAN+rVV10": -0.34, "CCSD(T) on a cluster": -0.4, "HSE06-D3(BJ)": -0.42, "rev-vdW-DF2": -0.27, "RPBE": 1.56, "ωB97M-V on a cluster": -0.41}, {"member": "α-quartz SiO₂(10-10) with 7.6 vicinal silanols per nm²", "r²SCAN+rVV10": -0.6, "HSE06-D3(BJ)": -0.64, "rev-vdW-DF2": -0.49, "RPBE": 0.54}, {"member": "β-Si₃N₄(0001) with 6.0 OH and 6.0 NH per nm²", "note": "Its own record lists a doubt. A deeper minimum, in which a bond had already parted, isn't counted. ", "r²SCAN+rVV10": -0.66, "HSE06-D3(BJ)": -0.75, "rev-vdW-DF2": -0.57, "RPBE": 0.53}]}, {"quantity": "the reaction energy, in eV", "methods_and_checks": [{"for": ["4H-SiC(0001), with one H on each top Si atom", "Si(110), with one H on each top Si atom", "Si(111), with one H on each top Si atom"], "about": "Plane-wave PAW DFT on slabs in VASP 6.6.1, with no zero-point terms. A learned potential proposed the structures, r²SCAN+rVV10 converged them, and any other method is a single point on those. This sort of step hasn't been checked against measurements. Where 17 of our saddles' energies from the gas were set against experiments, mostly for small molecules on silicon and metals, r²SCAN+rVV10 was off by 0.38 eV on average (70% of their mean size), and too low in 16. On the same structures the error was 0.30 eV (55%) in rev-vdW-DF2, 0.28 eV (51%) in RPBE. These checks, and any counts of repeated searches, are from calculations in our DFT code, another code. On our DFT code's structures for 81 cases, VASP's barriers and energies differed from that code's by a mean 0.016 eV in r²SCAN+rVV10 (1.4% of their mean size), by 0.009 eV or less in HSE06-D3(BJ) and RPBE (under 1%), and by 0.031 eV in rev-vdW-DF2 (3%). In the 38 quickest of 64 cases that were repeated whole, r²SCAN+rVV10's values differed by a median 0.013 eV (1%). But three of those searches ended with another path or site, and had values up to fourfold, or 1.5 eV, apart. RPBE has no dispersion term, so can put a state that dispersion binds, as it does a large adsorbed molecule, far too high. The methods' agreement is therefore also counted without it. A value “on a cluster” is a hybrid's on the slab, corrected to the named method on a cluster that is cut from it, and so isn't independent of that hybrid's."}, {"for": ["4H-SiC(0001), with one OH on each top Si atom", "Si(100)-(2×1), with one NH₂ and one H on each dimer, and every NH₂ on the same side of the row", "Si(100)-(2×1), with one OH and one H on each dimer, and every OH on the same side of the row", "dried amorphous SiO₂, with strained, exposed Si and 1.4 free OH per nm²", "α-cristobalite SiO₂(101) with 2.4 OSiMe₃ and 2.4 OH per nm²", "α-quartz SiO₂(10-10) with 7.6 vicinal silanols per nm²"], "about": "Plane-wave PAW DFT on slabs in VASP 6.6.1, with no zero-point terms. A learned potential proposed the structures, r²SCAN+rVV10 converged them, and any other method is a single point on those. This sort of step missed our check against measurements. Against 4 measured apparent activation energies, of silanes with silica's OH and of water with Al–CH₃, with zero-point terms added, r²SCAN+rVV10 was off by 0.27 eV on average (31% of their mean size), and too low in 2. On the same structures the error was 0.26 eV (30%) in HSE06-D3(BJ), 0.28 eV (33%) in rev-vdW-DF2, 0.48 eV (56%) in RPBE. Of 5 differences over 0.3 eV between those cases, r²SCAN+rVV10 had the right sign in 3, and was off by 0.45 eV (55%) on average. One reference was measured in supercritical CO₂, and one is our slope through two measured rates. No barrier of a metal precursor, or on a nitride, was checked. As a rough test of energies, one molecule's ligand exchanges in r²SCAN+rVV10 released this share of a whole cycle's measured heat, which includes the film's condensation: 72% for Al₂O₃. These checks, and any counts of repeated searches, are from calculations in our DFT code, another code. On our DFT code's structures for 81 cases, VASP's barriers and energies differed from that code's by a mean 0.016 eV in r²SCAN+rVV10 (1.4% of their mean size), by 0.009 eV or less in HSE06-D3(BJ) and RPBE (under 1%), and by 0.031 eV in rev-vdW-DF2 (3%). In the 38 quickest of 64 cases that were repeated whole, r²SCAN+rVV10's values differed by a median 0.013 eV (1%). But three of those searches ended with another path or site, and had values up to fourfold, or 1.5 eV, apart. RPBE has no dispersion term, so can put a state that dispersion binds, as it does a large adsorbed molecule, far too high. The methods' agreement is therefore also counted without it. A value “on a cluster” is a hybrid's on the slab, corrected to the named method on a cluster that is cut from it, and so isn't independent of that hybrid's."}, {"for": ["AlN(10-10), with one NH₂ on each top Al and one H on each top N", "GaN(10-10), with one NH₂ on each top Ga and one H on each top N", "aminated monoclinic HfO₂(001), with 3.8 bridging NH₂ and 3.8 bridging OH per nm²", "amorphous HfO₂ with 6.7 OH per nm²", "amorphous Si₃N₄ with 4.3 NH₂ and 4.3 NH per nm²", "chlorinated α-Al₂O₃(0001), with 5.1 terminal Cl and 5.1 bridging OH per nm²", "hydroxylated MgO(111), with 13.1 bridging OH per nm²", "hydroxylated monoclinic HfO₂(-111), with 2.3 terminal OH, 2.3 bridging OH and 2.3 H₂O per nm²", "hydroxylated monoclinic ZrO₂(-111), with 2.3 terminal OH, 2.3 bridging OH and 2.3 H₂O per nm²", "hydroxylated monoclinic ZrO₂(-111), with 4.5 bridging OH per nm²", "hydroxylated monoclinic ZrO₂(001), with 7.5 bridging OH per nm²", "hydroxylated wurtzite ZnO(0001), with 5.6 bridging OH per nm²", "hydroxylated α-Al₂O₃(0001), with 5.1 terminal OH and 5.1 bridging OH per nm²", "β-Si₃N₄(0001) with 6.0 OH and 6.0 NH per nm²"], "about": "Plane-wave PAW DFT on slabs in VASP 6.6.1, with no zero-point terms. A learned potential proposed the structures, r²SCAN+rVV10 converged them, and any other method is a single point on those. This sort of step missed our check against measurements. Against 4 measured apparent activation energies, of silanes with silica's OH and of water with Al–CH₃, with zero-point terms added, r²SCAN+rVV10 was off by 0.27 eV on average (31% of their mean size), and too low in 2. On the same structures the error was 0.26 eV (30%) in HSE06-D3(BJ), 0.28 eV (33%) in rev-vdW-DF2, 0.48 eV (56%) in RPBE. Of 5 differences over 0.3 eV between those cases, r²SCAN+rVV10 had the right sign in 3, and was off by 0.45 eV (55%) on average. One reference was measured in supercritical CO₂, and one is our slope through two measured rates. No barrier of a metal precursor, or on a nitride, was checked. As a rough test of energies, one molecule's ligand exchanges in r²SCAN+rVV10 released this share of a whole cycle's measured heat, which includes the film's condensation: 72% for Al₂O₃. These checks, and any counts of repeated searches, are from calculations in our DFT code, another code. On our DFT code's structures for 81 cases, VASP's barriers and energies differed from that code's by a mean 0.016 eV in r²SCAN+rVV10 (1.4% of their mean size), by 0.009 eV or less in HSE06-D3(BJ) and RPBE (under 1%), and by 0.031 eV in rev-vdW-DF2 (3%). In the 38 quickest of 64 cases that were repeated whole, r²SCAN+rVV10's values differed by a median 0.013 eV (1%). But three of those searches ended with another path or site, and had values up to fourfold, or 1.5 eV, apart. RPBE has no dispersion term, so can put a state that dispersion binds, as it does a large adsorbed molecule, far too high. The methods' agreement is therefore also counted without it."}], "members": [{"member": "4H-SiC(0001), with one H on each top Si atom", "r²SCAN+rVV10": 1.2, "HSE06-D3(BJ)": 0.73, "rev-vdW-DF2": 1.01, "RPBE": 2.03, "ωB97M-V on a cluster": 0.91}, {"member": "4H-SiC(0001), with one OH on each top Si atom", "r²SCAN+rVV10": -0.29, "HSE06-D3(BJ)": -0.41, "rev-vdW-DF2": -0.2, "RPBE": 1.04}, {"member": "AlN(10-10), with one NH₂ on each top Al and one H on each top N", "note": "Its own record lists a doubt.", "r²SCAN+rVV10": -0.56, "HSE06-D3(BJ)": -0.86, "rev-vdW-DF2": -0.55, "RPBE": 0.63}, {"member": "GaN(10-10), with one NH₂ on each top Ga and one H on each top N", "note": "Its own record lists a doubt. In its adsorbed state a bond of the gas is already over 20% longer.", "r²SCAN+rVV10": -0.67, "HSE06-D3(BJ)": -0.91, "rev-vdW-DF2": -0.55, "RPBE": 0.7}, {"member": "Si(100)-(2×1), with one NH₂ and one H on each dimer, and every NH₂ on the same side of the row", "r²SCAN+rVV10": -0.23, "HSE06-D3(BJ)": -0.42, "rev-vdW-DF2": -0.26, "RPBE": 0.61, "ωB97M-V on a cluster": -0.41}, {"member": "Si(100)-(2×1), with one OH and one H on each dimer, and every OH on the same side of the row", "note": "Its own record lists a doubt.", "r²SCAN+rVV10": -0.64, "CCSD(T) on a cluster": -0.9, "HSE06-D3(BJ)": -0.79, "rev-vdW-DF2": -0.64, "RPBE": 0.06, "ωB97M-V on a cluster": -0.85}, {"member": "Si(110), with one H on each top Si atom", "r²SCAN+rVV10": 0.68, "HSE06-D3(BJ)": 0.35, "rev-vdW-DF2": 0.52, "RPBE": 1.37}, {"member": "Si(111), with one H on each top Si atom", "r²SCAN+rVV10": 0.55, "HSE06-D3(BJ)": 0.18, "rev-vdW-DF2": 0.39, "RPBE": 1.27, "ωB97M-V on a cluster": 0.38}, {"member": "aminated monoclinic HfO₂(001), with 3.8 bridging NH₂ and 3.8 bridging OH per nm²", "note": "In RPBE another of its products lies lower.", "r²SCAN+rVV10": -0.69, "HSE06-D3(BJ)": -1.04, "rev-vdW-DF2": -0.51, "RPBE": 1.0}, {"member": "amorphous HfO₂ with 6.7 OH per nm²", "note": "Its own record lists a doubt. In RPBE another of its products lies lower. It lies at whichever site of one amorphous patch its own search chose, so a difference from another member can be that of their sites.", "r²SCAN+rVV10": -1.13, "HSE06-D3(BJ)": -1.28, "rev-vdW-DF2": -0.95, "RPBE": 0.08}, {"member": "amorphous Si₃N₄ with 4.3 NH₂ and 4.3 NH per nm²", "note": "Its own record lists a doubt. In its adsorbed state a bond of the gas is already over 20% longer. It lies at whichever site of one amorphous patch its own search chose, so a difference from another member can be that of their sites.", "r²SCAN+rVV10": -0.67, "HSE06-D3(BJ)": -0.94, "RPBE": 0.34}, {"member": "chlorinated α-Al₂O₃(0001), with 5.1 terminal Cl and 5.1 bridging OH per nm²", "r²SCAN+rVV10": 1.94, "HSE06-D3(BJ)": 1.71, "rev-vdW-DF2": 1.8, "RPBE": 3.06}, {"member": "dried amorphous SiO₂, with strained, exposed Si and 1.4 free OH per nm²", "note": "Its own record lists a doubt. It lies at whichever site of one amorphous patch its own search chose, so a difference from another member can be that of their sites.", "r²SCAN+rVV10": -0.76, "CCSD(T) on a cluster": -1.01, "HSE06-D3(BJ)": -0.92, "rev-vdW-DF2": -0.7, "RPBE": 0.22, "ωB97M-V on a cluster": -0.97}, {"member": "hydroxylated MgO(111), with 13.1 bridging OH per nm²", "r²SCAN+rVV10": -1.2, "HSE06-D3(BJ)": -1.58, "rev-vdW-DF2": -1.14, "RPBE": 0.04}, {"member": "hydroxylated monoclinic HfO₂(-111), with 2.3 terminal OH, 2.3 bridging OH and 2.3 H₂O per nm²", "note": "Its own record lists a doubt. In RPBE another of its products lies lower. Its barrier is out of a deeper well, in which a ligand has passed to the surface.", "r²SCAN+rVV10": -0.92, "HSE06-D3(BJ)": -1.18, "rev-vdW-DF2": -0.74, "RPBE": 0.66}, {"member": "hydroxylated monoclinic ZrO₂(-111), with 2.3 terminal OH, 2.3 bridging OH and 2.3 H₂O per nm²", "note": "Its own record lists a doubt. In RPBE another of its products lies lower. Its barrier is out of a deeper well, in which a ligand has passed to the surface.", "r²SCAN+rVV10": -0.96, "HSE06-D3(BJ)": -1.26, "rev-vdW-DF2": -0.8, "RPBE": 0.59}, {"member": "hydroxylated monoclinic ZrO₂(-111), with 4.5 bridging OH per nm²", "note": "Its own record lists a doubt. In RPBE another of its products lies lower. In its adsorbed state a bond of the gas is already over 20% longer.", "r²SCAN+rVV10": -1.46, "HSE06-D3(BJ)": -1.93, "rev-vdW-DF2": -1.26, "RPBE": 0.54}, {"member": "hydroxylated monoclinic ZrO₂(001), with 7.5 bridging OH per nm²", "note": "Its own record lists a doubt.", "r²SCAN+rVV10": -1.83, "HSE06-D3(BJ)": -2.16, "rev-vdW-DF2": -1.67, "RPBE": 0.14}, {"member": "hydroxylated wurtzite ZnO(0001), with 5.6 bridging OH per nm²", "note": "Its own record lists a doubt.", "r²SCAN+rVV10": -1.53, "HSE06-D3(BJ)": -1.74, "rev-vdW-DF2": -1.32, "RPBE": -0.26}, {"member": "hydroxylated α-Al₂O₃(0001), with 5.1 terminal OH and 5.1 bridging OH per nm²", "note": "Its own record lists a doubt. In RPBE another of its products lies lower.", "r²SCAN+rVV10": -0.9, "HSE06-D3(BJ)": -1.04, "rev-vdW-DF2": -0.78, "RPBE": -0.03}, {"member": "α-cristobalite SiO₂(101) with 2.4 OSiMe₃ and 2.4 OH per nm²", "r²SCAN+rVV10": -0.3, "CCSD(T) on a cluster": -0.52, "HSE06-D3(BJ)": -0.41, "rev-vdW-DF2": -0.22, "RPBE": 1.66, "ωB97M-V on a cluster": -0.48}, {"member": "α-quartz SiO₂(10-10) with 7.6 vicinal silanols per nm²", "r²SCAN+rVV10": -0.35, "HSE06-D3(BJ)": -0.44, "rev-vdW-DF2": -0.23, "RPBE": 0.66}, {"member": "β-Si₃N₄(0001) with 6.0 OH and 6.0 NH per nm²", "note": "Its own record lists a doubt. A deeper minimum, in which a bond had already parted, isn't counted. ", "r²SCAN+rVV10": -0.48, "HSE06-D3(BJ)": -0.62, "rev-vdW-DF2": -0.4, "RPBE": 0.49}]}]}